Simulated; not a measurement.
{"formula": "Sc2CH2", "space_group": "P-3m1", "property": "optical response and colour of a metal", "method": {"name": "r²SCAN", "program": "dft", "known_error": "In our tests on 21 metals, its reflectance near 633 nm missed the measured one by 4 percentage points in the median, but by 19 to 28 in copper, TiN and AuAl₂, and in an earlier test by 38 in VN."}, "notes": ["The spectrum is that of independent particles, without local fields or spin–orbit coupling. The free electrons' damping isn't calculated, but taken as 0.1 eV. The transitions between bands are smeared by 0.1 eV, and their lifetimes, which would smooth peaks and dips, are left out.", "A reflectance is a flat surface's at normal incidence, and the colour is that of its mirror reflection in daylight. They and ε are means over polarisations. The film is free-standing and has that mean ε, and the sunlight is AM1.5G. The sphere is far smaller than the wavelength, and a value for a range is a mean over photon energy. The dip is the lowest clear local minimum from 390 to 750 nm, and its place is only rough.", "The lowest plasmon is taken as the first energy at which ε₁ rises through zero with an ε₂ under 2, or under 5 if that zero is sharp. The strongest peak of energy loss can lie far higher."], "structure": {"cell": {"a": 3.364, "c": 5.497}, "sites": [["Sc", "2d", "1/3", "2/3", 0.2249], ["C", "1a", 0, 0, 0], ["H", "2d", "1/3", "2/3", 0.611]], "relaxed_in": "r²SCAN", "starting_structure": "a calculated one, made by putting other elements into a structure from the Materials Project or the Crystallography Open Database and relaxing it with the learned potential PET-OMat"}, "values": {"unscreened_plasma_energy_of_free_electrons_eV": 2.04, "least_unscreened_plasma_energy_over_polarisations_eV": 1.92, "polarisation_of_plasmon_and_onset": "along c", "lowest_plasmon_eV": 0.64, "interband_onset_eV": 1.23, "width_of_clear_window_above_plasmon_eV": 0.59, "reflectance_percent": {"450 nm": 32, "550 nm": 43, "633 nm": 35, "650 nm": 35}, "permittivity_at_633_nm": {"ε1": 11, "ε2": 8.4}, "dip_in_reflectance": {"wavelength_nm": 400, "reflectance_percent": 24}, "interband_ε2": {"0.5 eV": 0.0, "0.75 eV": 0.0, "1 eV": 0.15, "1.25 eV": 2.3, "1.5 eV": 7.6, "2 eV": 8.4, "3 eV": 5.3, "5 eV": 7.4}, "colour_CIELAB": {"L*": 70, "a*": -11, "b*": 10, "C*": 15}, "sunlight_absorbed_by_an_opaque_piece_percent": 66, "daylight_through_a_10_nm_film_percent": 33, "width_of_hyperbolic_range_eV": 0.0, "absorption_of_a_small_sphere_in_water_um2_per_um3": {"400 to 700 nm": 16, "700 to 1350 nm": 2.3}, "mean_interband_ε2_from_800_to_2500_nm": 1.7}, "ground_state": {"method": "r²SCAN", "program": "dft", "energy_above_hull_meV_per_atom": 0, "magnetic_order": "none"}, "notes_on_the_results": {"notes": ["The free electrons' plasma energy is 2.04 eV (1.9 across c and 2.2 along c). The plasmon is given for light polarised along c, where the crystal conducts best. With the transitions between bands, the lowest plasmon lies at 0.64 eV, where that polarisation's ε₁ rises through zero and ε₂, with the free electrons' part, is 1.9. By axis, the lowest plasmons are: 0.55 eV across c and 0.64 eV along c.", "Up to 8 eV, the mean ε₂ of the transitions between bands has local peaks of 15 at 2.3 eV, 8.1 at 5.2 eV and 6.4 at 7.1 eV. For light polarised along c, the ε₂ of the transitions between bands first reaches 1 at 1.23 eV. It stays under 1 from the plasmon up to 1.23 eV, which is a clear window of 0.59 eV.", "At 633 nm, depending on the polarisation, it reflects 36% across c and 34% along c, a contrast of 3 points by the unrounded values.", "Between 0.5 and 5 eV, a small sphere of it in water absorbs with its most prominent peak at 0.50 eV, where its cross-section for each volume is 13 μm² per μm³ and ε is −2.5 + 2.8i for the polarisation that absorbs most. By 5 eV that cross-section has risen further, to 35. The sphere's plasmon needs ε₁ near −3.5 and a small ε₂.", "From 7.10 eV to 7.61 eV, ε₁ is negative for one polarisation and positive for another, and that is the widest of several such stretches. But to count as hyperbolic it has to be larger in size than ε₂ in both, and no such range is 0.05 eV wide. Within that stretch it comes nearest at 7.51 eV, where ε is 0.39 + 5.4i across c and −0.49 + 6.3i along c."]}, "run_times": {"this_property": ["r²SCAN single point with independent-particle optics (5 atoms, 1,352 k-points, 44 bands, k·p interpolation between the k-points): 13 s on 4 vCPUs (AMD EPYC)."]}}